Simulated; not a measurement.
{"formula": "AgCuIrF6", "space_group": "P4_2nm", "property": "band gap", "method": {"name": "HSE06, without phonons or spin–orbit coupling", "program": "dft", "known_error": "In our tests on 44 magnetic insulators of 3d metals, HSE06 missed the measured gap, mostly an edge of absorption, by 0.7 eV on average, and was usually too wide."}, "notes": ["The least direct gap is taken within one spin.", "HSE06 with spin–orbit coupling isn't set up here for magnets.", "Spin–orbit coupling, which is left out, may change this gap.", "The remaining notes are on the crystal's structure and ground state.", "Without a U, r²SCAN can turn an insulating oxide or halide with moments into a metal.", "r²SCAN can give a metal moments that are too large, or that the real one lacks, and can choose the wrong order."], "caution": "The crystal's structure or ground state is in some doubt; see the notes after the results.", "values": {"band_gap_eV": 1.26, "gap_type": "indirect, but nearly direct", "valence_top_at": "A", "conduction_bottom_at": "Γ", "least_direct_gap_eV": 1.28, "least_direct_gap_at": "Γ", "band_gap_with_spin_orbit_eV": null, "sizes_of_the_largest_moments_within_atomic_spheres_μB": {"Cu": 0.82}}, "structure": {"cell": {"a": 4.901, "c": 10.076}, "sites": [["Ag", "2a", 0, 0, 0], ["Cu", "2a", 0, 0, 0.3268], ["Ir", "2a", 0, 0, 0.6703], ["F", "4c", 0.1741, 0.1741, 0.514], ["F", "4c", 0.2091, 0.2091, 0.8145], ["F", "4c", 0.2129, 0.2129, 0.1801]], "relaxed_in": "r²SCAN", "starting_structure": "a calculated one from the Alexandria database"}, "ground_state": {"method": "r²SCAN", "program": "dft", "energy_above_hull_meV_per_atom": 92, "band_gap_eV": 0.0, "band_gap_with_spin_orbit_eV": 0.0, "magnetic_order": "ferromagnetic"}, "notes_on_the_results": {"notes": ["Both edges belong to the minority spin.", "The structure was relaxed as a metal's, since r²SCAN leaves it no gap.", "The remaining notes are on the crystal's structure and ground state.", "Spin–orbit coupling takes the ground state's density of states at the Fermi level from 0.40 to 0.62 per eV per atom. So large a change may come from a sharp peak, and is then unreliable."]}, "run_times": {"this_property": ["HSE06 single point with band energies, 2 runs (18 atoms, 64 k-points, spin-polarised): 1.7 min (bands at 6 k-points) and 1.8 min (bands at 3 k-points) on 16 vCPUs (AMD EPYC)."]}}